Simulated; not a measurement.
{"step": "AlCl3* → AlCl2* + Cl*", "covered_by": "Br*, 12 in the cell, or 8.6 a nm²", "face": "Al₃Ti(110)", "about": "Part of a network of reactions for the thermal atomic layer deposition of Al3Ti on itself. The slab was cut from the crystal at rev-vdW-DF2's lattice (a = 3.833, c = 8.610 Å), and is 8.1 Å thick, with its lowest 57% of atoms held and Al outermost. In rev-vdW-DF2 it had the lowest surface energy of 23 endings of 9 low-index faces that aren't polar, each in its smallest cell, at chemical potentials midway between those of the film's equilibria with its two neighbouring solids. In rev-vdW-DF2's tests of this slab with Cl, CO and an adatom, a finer k-mesh than the energies' moved an energy of adsorption by up to 0.03 eV (1.9%), a wider cell (where the site was the same) by 0.007 eV (0.5%), and more held layers by 0.07 eV (4.5%), where the percentages are of those energies' mean size.", "method": "Plane-wave PAW DFT in our DFT code. rev-vdW-DF2 made the structures and vibrations, from starts that learned potentials proposed, and r²SCAN+rVV10, optB88-vdW and RPBE are single points on those structures. optB88-vdW is close kin to rev-vdW-DF2, so their agreement shows little. RPBE has no dispersion, so it binds large fragments too weakly, to the slab and to each other. A star marks what is adsorbed. Energies are electronic, with no zero-point energy unless they say so. PET-MAD ran with D3 dispersion. The slab is Al66Ti18, with its lowest 48 atoms held, in a cell of 1.40 nm² by 27.5 Å, with a dipole correction. Its k-mesh is 2×2 shifted for structures and 3×3 shifted for energies, which are extrapolated from a Gaussian smearing of 0.2 eV. Each energy had a search for lower electronic states. rev-vdW-DF2's also tested for a magnet, and the other methods have spin only where it found one. In a bond or a structure the slab's atoms are marked (s) and the layer's (l), and z is from the slab's highest atom under the layer alone. Atoms count as bonded within 1.22 times the sum of their covalent radii plus 0.1 Å, and hollows of different stacking aren't told apart. Wavenumbers are with the slab held still, so by the reduced mass the stretch of a bond to one of its atoms is too low, by up to about half where that atom is much the lighter. The layer is held still too, so the stretch of a heavy atom's bond to one of its light atoms can be several times too low. The layer's copies are spectators, and whatever the equation names is added to them. Every structure has that same count, which stay whole on the slab but are arranged anew, and its energy is taken against the layer alone, as its own search arranged it, which needn't be the lowest way. What is added can squeeze the spectators into the rest of a small cell, which can cost more than on a wide face at this coverage. Only a metal atom that is added, bare or in a complex, may bond to spectators, and not if one of its ligands is their like. Any other bond to one counts as another species, and so as another step. Whether such a layer would form, or last at a process's temperature, isn't tested here. Each reactant and product is at its lowest found, in a cell of its own with the whole layer. But AlCl3* was sought by landing the free molecule, so a lower form may lie behind a barrier. A path may pass through such a form, and the values still count from the given one.", "the_layer_alone_in_rev-vdW-DF2": {"copies_by_their_bonds": {"Br to 2 Al and 1 Ti": 5, "Br to 1 Al": 4, "Br to 2 Al": 3}, "it_rebuilds_the_face": "It moves atoms of the slab by up to about 1.6 Å."}, "search": "The learned potential PET-MAD began 18 scans and 40 guesses with the bonds half made, tried tops in 64 further arrangements of the spectators, and refined the lowest. DFT tried 2 of its lowest paths, and a lower one may exist. Moves between sites, of the spectators too, are taken to be faster than the step.", "known_errors": ["Against 15 barriers of small molecules on Ru, Rh, Ir and NiAl, derived from measurements (three are those of functionals that match molecular beams, one of them RPBE), the mean absolute error was 0.41 eV (46% of the mean size) in rev-vdW-DF2, 0.50 (55%) in r²SCAN+rVV10, 0.35 (39%) in optB88-vdW and 0.16 (18%) in RPBE. On average rev-vdW-DF2 put the 7 from the gas 0.56 eV (77%) too low, the 5 splittings on the surface 0.29 eV (31%) too low and the 3 recombinations 0.28 eV (22%) too high. In rev-vdW-DF2, 29 differences between them of over 0.2 eV (0.87 on average) were 58% off, and 86% had the right sign. So rev-vdW-DF2 missed our pass mark (0.2 eV and 25%, with differences under 50% off and 85% right in sign). RPBE met it. Trends between faces are barely tested. No measured case had a halogen, a precursor or a large ligand, or was on Mo or a silicide.", "In all 26 whole reactions that were checked against tabulated enthalpies (of metal halides, carbonyls and RuO₄), all four methods put the way from the gaseous precursor to the film too far uphill, by a mean 1.6 to 1.9 eV a molecule (47% to 57% of the mean size). Their spread doesn't show this error, and how it's shared among the steps is unknown.", "That check is of clean faces. Among spectators only two values were checked, water's binding among O on Ru and CO's barrier to burning among O on Rh (with 0.44 of a layer, against the measured 0.5), and the mean absolute error was 0.18 eV (20% of the mean size) in rev-vdW-DF2, 0.33 (37%) in r²SCAN+rVV10, 0.18 (21%) in optB88-vdW and 0.27 (30%) in RPBE. These are too few for a pass.", "A lower arrangement may exist. A fragment that is no step's reactant has seldom had such a start.", "Of 161 random states and tops on covered faces, a search twice as long from another seed found one lower by over 0.1 eV for 29 (18%), by 1.12 eV at most, and only a higher one for 25. It found one for 1 of the 2 that had none.", "In 14 random cases with no spin in the narrower cells, VASP's r²SCAN+rVV10 gave the saddles' heights over their two ends within 0.008 eV of this program's on average (1.0% of their mean size), and 0.04 eV at worst."], "outcome": "On the lowest proposed path DFT couldn't converge this step's saddle, so the barrier is only an estimate, which may be too high or too low. The top is no stationary point: DFT relaxed it with its reacting coordinates held where PET-MAD's path was highest, and with springs on any other bond within the adsorbate that was about to part. Its distances from the slab were held too, as a first relaxation slid away from that point or was otherwise unsound. ", "top_above_the_reactants_eV": {"clean": {"rev-vdW-DF2": 0.24, "r²SCAN+rVV10": 0.29, "optB88-vdW": 0.26, "RPBE": 0.25}}, "top_above_the_free_molecule_eV": {"clean": {"rev-vdW-DF2": -1.82, "r²SCAN+rVV10": -1.86, "optB88-vdW": -1.79, "RPBE": -0.97}}, "in_rev-vdW-DF2": {"apart": {"AlCl3*": "it lies clear of the slab; Al to a spectator's Br"}, "at_the_top": {"bonds_to_the_slab_Å": {"Cl4–Al(s)": [2.29, 2.45]}, "own_bonds_Å": {"Al1–Cl2": 2.08, "Al1–Cl3": 2.08}, "bader_charge_e": -0.1, "bader_charges_e": {"Al1": 2.29, "Cl2": -0.77, "Cl3": -0.77, "Cl4": -0.85}, "work_function_eV": {"the_layer_alone": 5.38, "with_it": 5.3}, "wavenumbers_cm-1": "28 52 69 98 104 133 146 162 246 259 496 587", "to_the_nearest_spectators_Å": ["Al1–Br(l) 2.32", "Al1–Br(l) 2.95", "Cl4–Br(l) 3.39"]}}, "notes": ["AlCl3* is bound differently on the clean face (Al to 4 Al and 1 Ti; Cl to 1 Al (×2)), so the two faces' values are of unlike states.", "The two faces' tops are bound in unlike ways, so their difference includes a change of path."], "notes_on_the_results": {"doubts": ["AlCl3*, with the layer, moves an atom of the slab by about 1.59 Å, so it doesn't simply lie on the face as that was cut.", "The top, with the layer, moves an atom of the slab by about 1.84 Å, so it doesn't simply lie on the face as that was cut."]}, "run_times": ["a search for a fragment's layers with the learned potential PET-MAD (102 atoms): 3,345 s on 16 vCPUs (AMD EPYC).", "anneals by molecular dynamics, and relaxations with a learned potential, and not DFT (96 atoms): 150 s on one shared H100.", "relaxations with a learned potential, and not DFT (96 atoms): 1 s on one shared H100.", "rev-vdW-DF2 relaxation of a slab in our DFT code, 5 runs (96 atoms): 72 to 140 s each on 16 vCPUs (AMD EPYC, Intel Xeon).", "rev-vdW-DF2 single point on a slab in our DFT code, with a search for lower electronic states, 4 runs (96 to 100 atoms): 21 to 273 s each on 16 vCPUs (AMD EPYC).", "a search for a fragment's poses with the learned potential PET-MAD (88 atoms): 512 s on 16 vCPUs (AMD EPYC).", "a search for a step's saddles with the learned potential PET-MAD, 2 runs (88 to 100 atoms): 529 to 2,460 s each on 16 vCPUs (Intel Xeon).", "a search for a fragment's poses among spectators with the learned potential PET-MAD (100 atoms): 1,374 s on 16 vCPUs (Intel Xeon).", "rev-vdW-DF2 search for a saddle and its ends in our DFT code, with the learned potential PET-MAD choosing the steps, 2 runs (100 atoms): 1,612 to 1,671 s each on 16 vCPUs (Intel Xeon).", "r²SCAN+rVV10 single point on a slab in our DFT code, with a search for lower electronic states, 2 runs (96 to 100 atoms): 159 to 264 s each on 16 vCPUs (AMD EPYC, Intel Xeon).", "optB88-vdW single point on a slab in our DFT code, with a search for lower electronic states, 2 runs (96 to 100 atoms): 56 to 78 s each on 16 vCPUs (AMD EPYC, Intel Xeon).", "RPBE single point on a slab in our DFT code, with a search for lower electronic states, 2 runs (96 to 100 atoms): 28 to 43 s each on 16 vCPUs (AMD EPYC, Intel Xeon).", "rev-vdW-DF2 relaxation of a held top in our DFT code, with the learned potential PET-MAD choosing the steps (100 atoms): 82 s on 16 vCPUs (Intel Xeon).", "rev-vdW-DF2 force constants of an adsorbate by finite differences in our DFT code (100 atoms): 370 s on 16 vCPUs (AMD EPYC)."]}